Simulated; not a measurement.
{"formula": "Rb3Cd2SbO6", "space_group": "C2/m", "property": "relaxed structure and formation energy", "method": {"name": "r²SCAN", "program": "dft", "known_error": "On oxides and halides in our tests, it missed measured formation enthalpies by 0.07 eV per atom and volumes by 1% on average. Its competing phases and elements may have used any of our builds. Put on one zero, their energies agreed within 0.13 meV per atom in nine of ten, but about one magnetic run in fifty ended in another state."}, "notes": ["A learned potential took the relaxation's first steps, and DFT finished it. No distortion of lower symmetry was looked for, except any that an order of spins or orbitals brings, so the crystal may be unstable against one.", "The values with spin–orbit coupling rest on a further run, with no atom moved. All the others leave it out.", "The hull is built from a list of measured and predicted phases of these elements, in the same method. Most of those were relaxed by a learned potential and then loosely by DFT, which in a few left the potential's cell as it was.", "A label such as Rb1 counts that element's sites, in the structure's order.", "The formation energy is relative to bcc Rb, hcp Cd, rhombohedral Sb and O₂ molecules.", "Our list of phases has no other structure of this formula, so none was compared.", "The gap of an oxide of Zn, Cd, In or tetravalent Sn in r²SCAN is often half the real one."], "structure": {"cell": {"a": 5.852, "b": 10.155, "c": 6.639, "beta": 106.82}, "sites": [["Rb", "2a", 0, 0, 0], ["Rb", "4g", 0, 0.3251, 0], ["Cd", "4h", 0, 0.166, 0.5], ["Sb", "2d", 0, 0.5, 0.5], ["O", "4i", 0.2711, 0, 0.6804], ["O", "8j", 0.2047, 0.355, 0.6744]], "relaxed_in": "r²SCAN", "before_relaxation": {"source": "a calculated one from the Alexandria database", "space_group": "C2/m", "cell": {"a": 5.95, "b": 10.338, "c": 6.706, "beta": 106.88}, "sites": [["Rb", "2a", 0, 0, 0], ["Rb", "4g", 0, 0.3257, 0], ["Cd", "4h", 0, 0.1659, 0.5], ["Sb", "2d", 0, 0.5, 0.5], ["O", "4i", 0.2726, 0, 0.6818], ["O", "8j", 0.205, 0.3554, 0.6754]]}}, "values": {"formation_energy_eV_per_atom": -1.543, "energy_above_hull_meV_per_atom": 6, "cohesive_energy_eV_per_atom": 3.54, "band_gap_eV": 2.31, "gap_is_direct": false, "least_direct_gap_eV": 2.48, "density_g_per_cm3": 6.15, "volume_Å3_per_atom": 15.74, "magnetic_order": "none", "formation_energy_with_spin_orbit_eV_per_atom": -1.539, "band_gap_with_spin_orbit_eV": 2.31, "least_direct_gap_with_spin_orbit_eV": 2.48, "dimensions_of_bonding": 3, "is_polar": false, "nearest_neighbours_Å": {"Sb–O": 2.04, "Cd–O": 2.35, "Rb–O": 2.77}, "neighbours": {"Rb1": "6 O (4 at 2.77 and 2 at 2.99 Å)", "Rb2": "6 O (2 at 2.77, 2 at 2.79 and 2 at 2.97 Å)", "Cd": "6 O (2 at 2.35, 2 at 2.38 and 2 at 2.39 Å) [CdO₆ octahedron, angles 72 to 100°]", "Sb": "6 O at 2.04 Å [SbO₆ octahedron]", "O1": "1 Sb at 2.04 Å, 2 Cd at 2.39 Å and 3 Rb (2 at 2.79 and 1 at 2.99 Å)", "O2": "1 Sb at 2.04 Å, 2 Cd at 2.35 and 2.38 Å and 3 Rb (2 at 2.77 and 1 at 2.97 Å)"}, "shortest_distances_of_other_pairs_Å": {"Rb–Rb": 3.3, "Cd–Cd": 3.37, "Cd–Sb": 3.38, "Rb–Cd": 3.69, "Rb–Sb": 3.74}, "lowest_mixture_of_other_formulas": [{"formula": "Rb3SbO4", "space_group": "Pnma", "share_of_atoms": 0.667, "formation_energy_eV_per_atom": -1.695, "structure_is_from": "Alexandria"}, {"formula": "CdO", "space_group": "Fm-3m", "share_of_atoms": 0.333, "formation_energy_eV_per_atom": -1.257, "structure_is_from": "the Materials Project"}], "energy_above_that_mixture_meV_per_atom": 6}, "notes_on_the_results": {"notes": ["Through its 6 O, Cd shares edges with 3 Cd and 3 Sb. Through its 6 O, Sb shares edges with 6 Cd. That count leaves out Rb.", "No moments survive from a start with parallel spins.", "The band gap is indirect, from a point near k = (0.62, 0, −0.03) to Γ. The least direct gap lies at Γ. Here k is in the reciprocal axes of the conventional cell."]}, "run_times": {"relaxation_and_ground_state": ["The learned potential PET-MAD, first guess at the structure, which DFT may not use (12 atoms): 13 s on 4 vCPUs (AMD EPYC).", "r²SCAN single point, 3 runs (12 atoms): from 8 s (40 k-points) to 23 s (245 k-points) on 4 vCPUs (Intel Xeon), summing to 46 s.", "r²SCAN relaxation (12 atoms, 48 k-points, 5 steps): 17 s on 4 vCPUs (Intel Xeon).", "r²SCAN single point with band energies (12 atoms, 48 k-points, bands at 119 k-points): 12 s on 16 vCPUs (Intel Xeon).", "r²SCAN single point with band energies, 2 runs (12 atoms, 48 k-points): 10 s (bands at 15 k-points) and 11 s (bands at 17 k-points) on 4 vCPUs (Intel Xeon).", "r²SCAN+SOC single point with band energies (12 atoms, 40 k-points, bands at 13 k-points): 9 s on 16 vCPUs (Intel Xeon).", "Together these used 12 vCPU-minutes."]}}